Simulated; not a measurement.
{"formula": "MgInMoO4", "space_group": "Imma", "property": "core-level binding energy in X-ray photoemission", "of": {"line": "In 3d5/2"}, "method": {"name": "r²SCAN+U (U = 2.7 eV on Mo) without the valence electrons' spin–orbit coupling, with a core electron taken out of one atom in a supercell of 84 atoms, and the valence electrons relaxed (ΔSCF)", "program": "dft", "known_error": "We have set no line with a U against a measurement. Without one, r²SCAN's own energies in crystals with a gap were usually too high, by up to 1.3 eV for a 1s line and 3.8 for others."}, "notes": ["The spins were started in the crystal's antiferromagnetic order.", "Counted from the valence band's top, an energy tells as much of that top as of the atom's charge, and a spectrum that is counted from the Fermi level would lie higher.", "The energies are the calculation's own, with no measured line to set their scale. In the supercell, the DFT code's search for a lower state of the electrons was off. Satellites, vibrations and surfaces are left out.", "The remaining notes are on the crystal's structure and ground state.", "The gap in r²SCAN+U may be too narrow, but a U on Mo or W can also open a gap in a crystal that is really a metal.", "r²SCAN+U can choose the wrong magnetic order, or give one to a crystal that really has none."], "caution": "The crystal's structure or ground state is in some doubt; see the notes after the results.", "structure": {"cell": {"a": 6.344, "b": 6.128, "c": 8.976}, "sites": [["Mg", "4e", 0, 0.25, 0.6245], ["In", "4c", 0.25, 0.25, 0.25], ["Mo", "4a", 0, 0, 0], ["O", "8h", 0, 0.0089, 0.2393], ["O", "8i", 0.2397, 0.25, 0.0063]], "relaxed_in": "r²SCAN+U (U = 2.7 eV on Mo)", "starting_structure": "a calculated one from the Alexandria database"}, "values": {"binding_energy_from_the_valence_band_top_eV": 443.45, "counted_from": "the valence band's top"}, "ground_state": {"method": "r²SCAN+U", "program": "dft", "energy_above_hull_meV_per_atom": 28, "magnetic_order": "antiferromagnetic"}, "notes_on_the_results": {"notes": ["The same calculation in plain r²SCAN gives 444.48 eV.", "The hole leaves the supercell charged. The DFT code adds 0.48 eV for its periodic images, with the electrons' permittivity of 4.2 to 4.5 that it gives in PBEsol+U.", "The remaining notes are on the crystal's structure and ground state.", "A U works against bonds between atoms of Mo or W, and favours moments in their place. In this crystal, atoms of Mo or W have moments, and their polyhedra share edges or faces. Not all such neighbours really bond. But if these do, their moments, their couplings and the gap may be false, and a form with shorter bonds may be more stable. An oxide may also seem much more stable than it is: of 36 with such moments, the U lowered the energy above the hull in 28, and by over 100 meV per atom in 11."]}, "run_times": {"this_property": ["r²SCAN+U single point (28 atoms, 15 k-points, spin-polarised): 22 s on 4 vCPUs (Intel Xeon).", "PBEsol+U DFPT permittivity and Born charges with their ground state (28 atoms, 64 k-points, further k-points of its own for the field's response, spin-polarised): 95 s on 16 vCPUs (Intel Xeon).", "pydefect, image-charge correction: 2 s on 4 vCPUs (AMD EPYC).", "r²SCAN+U ΔSCF core-level binding energy from a ground state and a core-hole run (84 atoms, 5 k-points, spin-polarised): 98 s on 16 vCPUs (Intel Xeon).", "r²SCAN single point (28 atoms, 15 k-points, spin-polarised): 20 s on 4 vCPUs (Intel Xeon).", "r²SCAN ΔSCF core-level binding energy from a ground state and a core-hole run (84 atoms, 5 k-points, spin-polarised): 1.9 min on 16 vCPUs (Intel Xeon).", "Together these used 85 vCPU-minutes."]}}